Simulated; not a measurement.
{"formula": "CsBiS2", "space_group": "P2_1/c", "property": "band gap under pressure", "method": {"name": "r²SCAN+rVV10, from cells of slightly less and more volume with the shape and atoms relaxed, at 0 K", "program": "dft", "known_error": "In our tests of r²SCAN on nine mostly stiff crystals without moments, the gap's dE/d ln V was on average 1.0 eV from the measured one and its dE/dP 7 meV per GPa, though a soft crystal's error per GPa can be many times that."}, "notes": ["The slopes leave out spin–orbit coupling, which can change them.", "The remaining notes are on the crystal's structure and ground state.", "Without spin–orbit coupling, the gap in r²SCAN+rVV10 of a compound of Pb, Bi or Po can be far wider than the real one, as it is in PbTe and Bi₂Te₃.", "With spin–orbit coupling a gap in r²SCAN+rVV10 is usually too narrow, so it needn't be nearer the real one than the gap without."], "caution": "Some of these results are doubtful; see the notes after them.", "values": {"gap_slope_with_pressure_meV_per_GPa": 22.4, "gap_slope_with_log_volume_eV": -0.46, "least_direct_gap_slope_with_log_volume_eV": -1.23, "hydrostatic_bulk_modulus_GPa": 20.6}, "structure": {"cell": {"a": 7.756, "b": 9.572, "c": 7.315, "beta": 101.67}, "sites": [["Cs", "4e", 0.1327, 0.0668, 0.285], ["Bi", "4e", 0.4174, 0.6657, 0.3543], ["S", "4e", 0.1903, 0.7477, 0.5376], ["S", "4e", 0.3228, 0.0888, 0.8024]], "relaxed_in": "r²SCAN+rVV10", "starting_structure": "a calculated one from the Materials Project"}, "ground_state": {"method": "r²SCAN+rVV10", "program": "dft", "energy_above_hull_meV_per_atom": 30, "band_gap_eV": 1.93, "band_gap_with_spin_orbit_eV": 1.68, "magnetic_order": "none"}, "notes_on_the_results": {"notes": ["With 2% less and more volume (steps of 0.02 in ln V), and the shape and atoms relaxed, the pressure changes by +0.44 and −0.39 GPa, which is a bulk modulus of 20.6 GPa. Each 1% of volume changes a by 0.60%, b by 0.13% and c by 0.29%, and the angles too.", "The r²SCAN+rVV10 gap changes by +7 meV when squeezed and by −11 meV when stretched, so dE/d ln V is −0.46 eV and dE/dP is 22.4 meV per GPa.", "The least direct gap changes by +23 meV when squeezed and by −26 meV when stretched, so its dE/d ln V is −1.23 eV and its dE/dP is 59.4 meV per GPa.", "A slope of under 1 eV in the volume is within the method's error, so even its sign is unsure.", "The remaining notes are on the crystal's structure and ground state.", "The crystal lies 30 meV per atom above another structure of this formula, one built by analogy with a form of RbBiS₂, in space group R-3m."]}, "run_times": {"this_property": ["r²SCAN+rVV10 relaxation in a fixed cell, 9 runs (16 atoms, 72 k-points): from 18 s (3 steps) to 35 s (6 steps) on 16 vCPUs (AMD EPYC), summing to 3.9 min.", "r²SCAN+rVV10 single point with band energies, 3 runs (16 atoms, 20 k-points, bands at 41 k-points): 12 to 14 s each on 16 vCPUs (AMD EPYC), summing to 38 s.", "Together these used 72 vCPU-minutes."]}}